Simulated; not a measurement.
{"material": "RuGa on Si(111)", "family": "metallic compounds on silicon and germanium", "design": {"semiconductor": "Si", "face": "(111)", "contact": "RuGa"}, "name": "RuGa on Si(111)", "semiconductor": "Si", "semiconductor_face": "(111)", "contact": "RuGa", "contact_structure": "relaxed from COD 1523920", "contact_space_group": "Pm-3m", "spin": "none, so any magnetic order is left out", "terminating_element": null, "segregated_element": null, "method": "Periodic cells of alternating semiconductor and contact, each with two interfaces and its own orientation of the contact, which takes the strain. The learned potential PET-MAD chose each cell's endings and arrangement. Our DFT code then relaxed all but the semiconductor's middle in r²SCAN (PAW, 480 eV). A barrier joins r²SCAN's Fermi level to the bulk's HSE06 band edges through the electrostatic potential in that middle, with spin–orbit coupling in the valence edge. It and the interface energy are means of the cell's two interfaces. The interface energy is against the bulk semiconductor and the strained contact, whose strain energy is the learned potential's, at the chemical potentials given, which are in the middle of any range that is left free, and against the pure element for any added atoms. That with no reservoir has each cell at the potentials that favour it least, of those that the two crystals allow. A relaxation has settled once its forces are under 0.12 eV/Å and the next step promises under 0.03 eV, or once they are under 0.35 eV/Å and two steps have gained under 0.03 eV.", "check_against_measurements": {"summary": "This method failed its comparison with measurements on such contacts. Against published barriers of 12 compound contacts on Si and Ge, half of them sputtered nitrides and most with one reading, it was 0.30 eV off (root mean square). The difference between two contacts was 0.36 eV off, which is worse than the 0.26 eV of predicting none, and had the right sign in only 7 of 18 pairs that differ by 0.2 eV or more. Three of the nitrides, including the worst miss, had an amorphous layer at the interface, which the calculation lacks, but it fails without them too. SiGe and interface energies are unchecked. So these values are this method's, and aren't known to be a real contact's.", "properties": {}}, "notes": ["every interface is clean and at 0 K; the search lets the outer 3 to 4 Å of each crystal mix, which for a reactive metal can take up most or all of the contact, as that may be only 11 Å thick", "the search is short and can miss the lowest arrangement, and the barriers have no image lowering or band bending", "the k-mesh is shifted to leave out the zone's centre, so states at a band's very edge aren't sampled; a negative barrier means that the Fermi level lies in the band, and its size is rough", "VASP supplied the band edges' small steps from the k-mesh to the true extrema, and the spin–orbit shift"], "caution": "Some of these results are doubtful; see the notes after them.", "electron_barrier_eV": 0.62, "hole_barrier_eV": 0.5, "hse06_band_gap_eV": 1.12, "interface_energy_J_per_m2": 0.02, "interface_energy_with_no_reservoir_J_per_m2": 0.25, "values_are": "means over the cells", "cells_without_a_result": 0, "barrier_standard_error_eV": 0.07, "barrier_standard_error_is": "from the 0.14 eV by which such a contact's cells usually scatter", "chemical_potentials_against_the_elements_eV": {"Si": 0.0, "Ru": -0.32, "Ga": -0.32}, "cells": [{"contact_face": "(210)", "contact_strains_percent": [-0.6, -3.8], "area_angstrom2": 76.9, "formula": "Ga36Ru43Si94", "electron_barrier_eV": 0.74, "hole_barrier_eV": 0.37, "interface_energy_J_per_m2": 0.05, "rough_electron_barriers_at_the_semiconductors_upper_and_lower_faces_from_the_field_in_its_middle_eV": [0.66, 0.82], "k_mesh": [4, 2, 1], "largest_force_eV_per_angstrom": 0.117, "relaxation_settled": true, "thickest_mixed_layer_angstrom": 1.3, "contact_atoms": 79, "contact_atoms_over_3.6_angstrom_from_the_semiconductors": 44, "structure_from_the_learned_potential": {"lattice_angstrom": [[0.0, 6.662, 0.0], [-11.539, 0.0, 0.0], [3.321, 0.993, 37.36]], "species": ["Ru", "Ru", "Ru", "Ru", "Ga", "Ga", "Ga", "Ga", "Ru", "Ru", "Ru", "Ru", "Ga", "Ga", "Ga", "Ga", "Ru", "Ru", "Ru", "Ru", "Si", "Si", "Si", "Si", "Si", "Ru", "Ru", "Si", "Si", "Si", "Si", "Si", "Si", "Si", "Si", "Si", "Si", "Si", "Si", "Si", "Si", "Si", "Si", "Si", "Si", "Si", "Si", "Si", "Si", "Si", "Si", "Si", "Si", "Si", "Si", "Si", "Si", "Si", "Si", "Si", "Si", "Si", "Si", "Si", "Si", "Si", "Si", "Si", "Si", "Si", "Si", "Si", "Si", "Si", "Si", "Si", "Si", "Si", "Si", "Si", "Si", "Si", "Si", "Si", "Si", "Si", "Si", "Si", "Si", "Si", "Si", "Si", "Si", "Si", "Si", "Si", "Si", "Si", "Si", "Si", "Si", "Si", "Si", "Si", "Si", "Si", "Si", "Si", "Si", "Si", "Si", "Si", "Ru", "Si", "Si", "Si", "Si", "Ru", "Ru", "Ru", "Ru", "Ga", "Ga", "Ga", "Ga", "Ru", "Ru", "Ru", "Ru", "Ga", "Ga", "Ga", "Ga", "Ru", "Ru", "Ru", "Ru", "Ga", "Ga", "Ga", "Ga", "Ru", "Ru", "Ru", "Ru", "Ga", "Ga", "Ga", "Ga", "Ru", "Ru", "Ru", "Ru", "Ga", "Ga", "Ga", "Ga", "Ru", "Ru", "Ru", "Ru", "Ga", "Ga", "Ga", "Ga", "Ru", "Ru", "Ru", "Ru", "Ga", "Ga", "Ga", "Ga"], "cartesian_positions_angstrom": [[-0.999, 1.328, -15.22], [-6.826, 1.279, -15.273], [-3.923, 1.323, -15.254], [-9.692, 1.339, -15.133], [-11.129, 6.017, -14.523], [-2.503, 5.995, -14.565], [-8.246, 5.99, -14.566], [-5.355, 5.963, -14.586], [-6.829, 3.969, -13.864], [-1.061, 4.08, -13.721], [-9.72, 4.082, -13.665], [-3.972, 3.998, -13.586], [-2.393, 1.985, -13.341], [-5.454, 1.901, -13.308], [-8.214, 1.967, -13.196], [-11.113, 2.043, -13.131], [-0.964, 0.089, -12.205], [-3.85, 0.141, -12.412], [-6.711, -0.181, -12.34], [-9.603, 0.169, -12.004], [-8.217, 4.69, -12.012], [-2.418, 4.839, -11.909], [-11.247, 4.682, -11.887], [-5.653, 4.253, -11.813], [-3.782, 2.678, -11.374], [-1.413, 2.857, -10.912], [-9.631, 3.188, -10.71], [-2.53, 0.708, -10.514], [-5.126, 6.28, -10.562], [-11.204, 1.132, -10.437], [-7.784, 0.84, -10.527], [-7.112, 3.088, -10.255], [-9.774, 5.488, -10.007], [-1.845, 3.279, -8.538], [-11.397, 6.651, -8.282], [-9.652, 3.307, -8.315], [-7.736, 0.014, -8.268], [-3.837, 6.648, -8.412], [-1.881, 1.12, -7.489], [-5.893, 3.328, -8.209], [-3.807, 4.388, -7.604], [-11.573, 4.398, -7.47], [-7.772, 4.451, -7.42], [-5.753, 1.1, -7.463], [-9.58, 1.145, -7.383], [-5.77, 1.11, -5.104], [-7.693, 4.442, -5.104], [-1.923, 1.11, -5.104], [-3.846, 4.442, -5.104], [-9.616, 1.11, -5.104], [0.0, 4.442, -5.104], [-3.846, 2.221, -4.318], [-5.77, 5.552, -4.318], [0.0, 2.221, -4.318], [-1.923, 5.552, -4.318], [-7.693, 2.221, -4.318], [-9.616, 5.552, -4.318], [-3.846, 2.221, -1.963], [-5.77, 5.552, -1.963], [0.0, 2.221, -1.963], [-1.923, 5.552, -1.963], [-7.693, 2.221, -1.963], [-9.616, 5.552, -1.963], [-1.923, 3.331, -1.178], [-3.846, 6.662, -1.178], [-9.616, 3.331, -1.178], [0.0, 6.662, -1.178], [-5.77, 3.331, -1.178], [-7.693, 6.662, -1.178], [-1.923, 3.331, 1.178], [-3.846, 6.662, 1.178], [-9.616, 3.331, 1.178], [0.0, 6.662, 1.178], [-5.77, 3.331, 1.178], [-7.693, 6.662, 1.178], [0.0, 4.442, 1.963], [-1.923, 1.11, 1.963], [-7.693, 4.442, 1.963], [-9.616, 1.11, 1.963], [-3.846, 4.442, 1.963], [-5.77, 1.11, 1.963], [0.0, 4.442, 4.318], [-1.923, 1.11, 4.318], [-7.693, 4.442, 4.318], [-9.616, 1.11, 4.318], [-3.846, 4.442, 4.318], [-5.77, 1.11, 4.318], [-9.616, 5.552, 5.104], [0.0, 2.221, 5.104], [-5.77, 5.552, 5.104], [-7.693, 2.221, 5.104], [-1.923, 5.552, 5.104], [-3.846, 2.221, 5.104], [-0.042, 2.25, 7.407], [-3.849, 2.185, 7.418], [-9.628, 5.474, 7.431], [-7.712, 2.249, 7.493], [-5.694, 5.536, 7.532], [-2.026, 5.596, 7.549], [-7.691, 6.63, 8.084], [-11.525, 0.024, 8.156], [-1.965, 3.336, 8.231], [-5.705, 3.287, 8.31], [-9.718, 3.292, 8.371], [-3.9, 0.113, 8.58], [-1.607, 0.424, 10.212], [-8.189, 0.333, 10.278], [-10.594, 0.44, 10.301], [-1.994, 2.864, 10.536], [-5.087, 2.722, 10.577], [-10.533, 2.831, 10.674], [-7.838, 2.552, 10.961], [-3.758, 0.734, 10.983], [-4.927, 5.542, 11.93], [-2.048, 5.502, 11.992], [-10.685, 5.554, 12.082], [-7.831, 5.556, 12.091], [-3.497, 3.494, 12.246], [-0.572, 3.626, 12.289], [-6.375, 3.646, 12.389], [-9.243, 3.598, 12.514], [-2.033, 1.593, 13.231], [-4.976, 1.57, 13.227], [-10.701, 1.59, 13.3], [-7.819, 1.57, 13.378], [-3.485, 6.2, 13.745], [-0.614, 6.207, 13.847], [-6.366, 6.197, 13.857], [-9.266, 6.221, 13.906], [-4.923, 4.234, 14.606], [-2.053, 4.232, 14.598], [-10.705, 4.24, 14.674], [-7.81, 4.243, 14.697], [-3.491, 2.239, 15.238], [-0.618, 2.256, 15.272], [-6.351, 2.25, 15.295], [-9.264, 2.256, 15.35], [-4.923, 0.254, 15.971], [-2.056, 0.258, 15.963], [-10.71, 0.264, 16.002], [-7.807, 0.262, 16.009], [-3.488, 4.932, 16.617], [-0.61, 4.938, 16.661], [-9.259, 4.945, 16.709], [-6.367, 4.934, 16.687], [-4.923, 2.936, 17.341], [-2.053, 2.934, 17.328], [-10.71, 2.942, 17.363], [-7.81, 2.939, 17.368], [-3.488, 0.937, 18.005], [-0.608, 0.944, 18.027], [-9.26, 0.948, 18.058], [-6.37, 0.946, 18.044], [-4.93, 5.61, 18.714], [-2.053, 5.605, 18.698], [-10.701, 5.617, 18.732], [-7.814, 5.622, 18.747], [-3.491, 3.602, 19.369], [-0.604, 3.622, 19.384], [-9.255, 3.619, 19.416], [-6.375, 3.621, 19.417], [-4.946, 1.615, 20.073], [-2.046, 1.615, 20.06], [-10.696, 1.624, 20.085], [-7.802, 1.62, 20.094], [-3.488, 6.274, 20.731], [-0.608, 6.276, 20.777], [-9.264, 6.289, 20.808], [-6.375, 6.293, 20.813], [-4.941, 4.292, 21.429], [-2.042, 4.29, 21.425], [-10.71, 4.306, 21.46], [-7.81, 4.315, 21.468]]}, "structure_relaxed_in_r2scan": {"lattice_angstrom": [[0.0, 6.662, 0.0], [-11.539, 0.0, 0.0], [3.316, 0.953, 37.385]], "species": ["Ru", "Ru", "Ru", "Ru", "Ga", "Ga", "Ga", "Ga", "Ru", "Ru", "Ru", "Ru", "Ga", "Ga", "Ga", "Ga", "Ru", "Ru", "Ru", "Ru", "Si", "Si", "Si", "Si", "Si", "Ru", "Ru", "Si", "Si", "Si", "Si", "Si", "Si", "Si", "Si", "Si", "Si", "Si", "Si", "Si", "Si", "Si", "Si", "Si", "Si", "Si", "Si", "Si", "Si", "Si", "Si", "Si", "Si", "Si", "Si", "Si", "Si", "Si", "Si", "Si", "Si", "Si", "Si", "Si", "Si", "Si", "Si", "Si", "Si", "Si", "Si", "Si", "Si", "Si", "Si", "Si", "Si", "Si", "Si", "Si", "Si", "Si", "Si", "Si", "Si", "Si", "Si", "Si", "Si", "Si", "Si", "Si", "Si", "Si", "Si", "Si", "Si", "Si", "Si", "Si", "Si", "Si", "Si", "Si", "Si", "Si", "Si", "Si", "Si", "Si", "Si", "Si", "Ru", "Si", "Si", "Si", "Si", "Ru", "Ru", "Ru", "Ru", "Ga", "Ga", "Ga", "Ga", "Ru", "Ru", "Ru", "Ru", "Ga", "Ga", "Ga", "Ga", "Ru", "Ru", "Ru", "Ru", "Ga", "Ga", "Ga", "Ga", "Ru", "Ru", "Ru", "Ru", "Ga", "Ga", "Ga", "Ga", "Ru", "Ru", "Ru", "Ru", "Ga", "Ga", "Ga", "Ga", "Ru", "Ru", "Ru", "Ru", "Ga", "Ga", "Ga", "Ga", "Ru", "Ru", "Ru", "Ru", "Ga", "Ga", "Ga", "Ga"], "cartesian_positions_angstrom": [[-0.99, 1.307, -15.261], [-6.822, 1.266, -15.307], [-3.911, 1.325, -15.271], [-9.693, 1.319, -15.167], [-11.124, 5.994, -14.544], [-2.501, 5.981, -14.568], [-8.251, 5.979, -14.58], [-5.347, 5.953, -14.588], [-6.818, 3.964, -13.886], [-1.053, 4.074, -13.721], [-9.716, 4.054, -13.689], [-3.971, 3.967, -13.585], [-2.37, 1.956, -13.367], [-5.458, 1.876, -13.342], [-8.219, 1.946, -13.22], [-11.115, 2.015, -13.158], [-0.958, 0.063, -12.204], [-3.849, 0.128, -12.423], [-6.702, -0.204, -12.373], [-9.601, 0.121, -12.045], [-8.192, 4.647, -12.04], [-2.425, 4.825, -11.927], [-11.21, 4.651, -11.901], [-5.652, 4.221, -11.798], [-3.804, 2.64, -11.414], [-1.476, 2.823, -10.923], [-9.599, 3.222, -10.697], [-2.542, 0.652, -10.516], [-5.153, 6.238, -10.565], [-11.178, 1.124, -10.463], [-7.779, 0.824, -10.549], [-7.087, 3.07, -10.229], [-9.75, 5.523, -10.004], [-1.868, 3.283, -8.543], [-11.421, 6.683, -8.287], [-9.638, 3.321, -8.286], [-7.738, 0.028, -8.274], [-3.822, 6.671, -8.415], [-1.884, 1.154, -7.458], [-5.898, 3.339, -8.192], [-3.807, 4.403, -7.608], [-11.572, 4.406, -7.487], [-7.773, 4.46, -7.408], [-5.753, 1.107, -7.456], [-9.588, 1.155, -7.388], [-5.77, 1.11, -5.104], [-7.693, 4.442, -5.104], [-1.923, 1.11, -5.104], [-3.846, 4.442, -5.104], [-9.616, 1.11, -5.104], [0.0, 4.442, -5.104], [-3.846, 2.221, -4.318], [-5.77, 5.552, -4.318], [0.0, 2.221, -4.318], [-1.923, 5.552, -4.318], [-7.693, 2.221, -4.318], [-9.616, 5.552, -4.318], [-3.846, 2.221, -1.963], [-5.77, 5.552, -1.963], [0.0, 2.221, -1.963], [-1.923, 5.552, -1.963], [-7.693, 2.221, -1.963], [-9.616, 5.552, -1.963], [-1.923, 3.331, -1.178], [-3.846, 6.662, -1.178], [-9.616, 3.331, -1.178], [0.0, 6.662, -1.178], [-5.77, 3.331, -1.178], [-7.693, 6.662, -1.178], [-1.923, 3.331, 1.178], [-3.846, 6.662, 1.178], [-9.616, 3.331, 1.178], [0.0, 6.662, 1.178], [-5.77, 3.331, 1.178], [-7.693, 6.662, 1.178], [0.0, 4.442, 1.963], [-1.923, 1.11, 1.963], [-7.693, 4.442, 1.963], [-9.616, 1.11, 1.963], [-3.846, 4.442, 1.963], [-5.77, 1.11, 1.963], [0.0, 4.442, 4.318], [-1.923, 1.11, 4.318], [-7.693, 4.442, 4.318], [-9.616, 1.11, 4.318], [-3.846, 4.442, 4.318], [-5.77, 1.11, 4.318], [-9.616, 5.552, 5.104], [0.0, 2.221, 5.104], [-5.77, 5.552, 5.104], [-7.693, 2.221, 5.104], [-1.923, 5.552, 5.104], [-3.846, 2.221, 5.104], [-0.039, 2.253, 7.398], [-3.838, 2.193, 7.419], [-9.623, 5.461, 7.425], [-7.707, 2.246, 7.492], [-5.684, 5.53, 7.518], [-2.027, 5.601, 7.567], [-7.682, 6.62, 8.056], [-11.511, 0.032, 8.164], [-1.955, 3.332, 8.256], [-5.697, 3.292, 8.303], [-9.718, 3.279, 8.375], [-3.928, 0.128, 8.575], [-1.765, 0.39, 10.129], [-8.135, 0.305, 10.261], [-10.51, 0.434, 10.27], [-1.942, 2.821, 10.551], [-5.088, 2.77, 10.568], [-10.528, 2.8, 10.673], [-7.831, 2.542, 10.989], [-3.851, 0.745, 11.004], [-4.962, 5.546, 11.942], [-2.003, 5.53, 11.994], [-10.701, 5.606, 12.079], [-7.821, 5.585, 12.106], [-3.484, 3.516, 12.227], [-0.564, 3.647, 12.292], [-6.366, 3.662, 12.389], [-9.245, 3.632, 12.504], [-2.032, 1.62, 13.219], [-4.978, 1.615, 13.261], [-10.694, 1.625, 13.313], [-7.827, 1.592, 13.393], [-3.482, 6.232, 13.719], [-0.623, 6.249, 13.876], [-6.361, 6.222, 13.882], [-9.282, 6.251, 13.905], [-4.913, 4.264, 14.588], [-2.053, 4.259, 14.578], [-10.705, 4.267, 14.648], [-7.818, 4.269, 14.667], [-3.481, 2.275, 15.261], [-0.617, 2.28, 15.292], [-6.347, 2.288, 15.305], [-9.265, 2.292, 15.369], [-4.919, 0.28, 15.954], [-2.063, 0.283, 15.957], [-10.703, 0.287, 16.0], [-7.811, 0.279, 15.993], [-3.489, 4.957, 16.624], [-0.608, 4.954, 16.675], [-9.26, 4.951, 16.718], [-6.369, 4.947, 16.691], [-4.922, 2.944, 17.337], [-2.051, 2.942, 17.33], [-10.713, 2.945, 17.363], [-7.805, 2.948, 17.369], [-3.491, 0.942, 18.013], [-0.608, 0.942, 18.044], [-9.255, 0.94, 18.053], [-6.369, 0.936, 18.039], [-4.93, 5.596, 18.714], [-2.053, 5.595, 18.706], [-10.701, 5.602, 18.739], [-7.816, 5.601, 18.75], [-3.496, 3.583, 19.368], [-0.602, 3.596, 19.39], [-9.253, 3.584, 19.413], [-6.368, 3.589, 19.414], [-4.95, 1.577, 20.083], [-2.043, 1.58, 20.075], [-10.698, 1.584, 20.095], [-7.796, 1.579, 20.095], [-3.491, 6.229, 20.736], [-0.612, 6.227, 20.789], [-9.274, 6.239, 20.807], [-6.374, 6.238, 20.801], [-4.943, 4.242, 21.458], [-2.048, 4.238, 21.431], [-10.702, 4.261, 21.481], [-7.811, 4.266, 21.485]]}}, {"contact_face": "(100)", "contact_strains_percent": [2.1, -7.0], "area_angstrom2": 102.5, "formula": "Ga48Ru62Si120", "electron_barrier_eV": 0.59, "hole_barrier_eV": 0.53, "interface_energy_J_per_m2": -0.34, "rough_electron_barriers_at_the_semiconductors_upper_and_lower_faces_from_the_field_in_its_middle_eV": [0.48, 0.7], "depth_of_the_deepest_atom_whose_bonding_differs_from_the_bulks_angstrom": 4.3, "k_mesh": [4, 2, 1], "largest_force_eV_per_angstrom": 0.096, "relaxation_settled": true, "thickest_mixed_layer_angstrom": 1.7, "contact_atoms": 110, "contact_atoms_over_3.6_angstrom_from_the_semiconductors": 60, "structure_from_the_learned_potential": {"lattice_angstrom": [[0.0, 6.662, 0.0], [-15.386, 0.0, 0.0], [7.266, -1.091, 36.483]], "species": ["Ru", "Ru", "Ru", "Ru", "Ru", "Ru", "Ru", "Ru", "Ru", "Ru", "Ru", "Ru", "Ga", "Ga", "Ga", "Ga", "Ga", "Ga", "Ga", "Ga", "Ga", "Ga", "Ga", "Ga", "Ru", "Ru", "Ru", "Ru", "Ru", "Ru", "Ru", "Ru", "Ru", "Ru", "Ru", "Ru", "Si", "Si", "Si", "Si", "Si", "Si", "Si", "Si", "Si", "Si", "Si", "Si", "Ru", "Si", "Si", "Si", "Si", "Si", "Si", "Si", "Si", "Si", "Si", "Si", "Si", "Si", "Si", "Si", "Si", "Si", "Si", "Si", "Si", "Si", "Si", "Si", "Si", "Si", "Si", "Si", "Si", "Si", "Si", "Si", "Si", "Si", "Si", "Si", "Si", "Si", "Si", "Si", "Si", "Si", "Si", "Si", "Si", "Si", "Si", "Si", "Si", "Si", "Si", "Si", "Si", "Si", "Si", "Si", "Si", "Si", "Si", "Si", "Si", "Si", "Si", "Si", "Si", "Si", "Si", "Si", "Si", "Si", "Si", "Si", "Si", "Si", "Si", "Si", "Si", "Si", "Si", "Si", "Si", "Si", "Si", "Si", "Si", "Si", "Si", "Si", "Si", "Si", "Si", "Si", "Si", "Si", "Si", "Si", "Si", "Ru", "Si", "Si", "Si", "Si", "Si", "Si", "Si", "Si", "Si", "Si", "Si", "Si", "Ru", "Ru", "Ru", "Ru", "Ru", "Ru", "Ru", "Ru", "Ru", "Ru", "Ru", "Ru", "Ga", "Ga", "Ga", "Ga", "Ga", "Ga", "Ga", "Ga", "Ga", "Ga", "Ga", "Ga", "Ru", "Ru", "Ru", "Ru", "Ru", "Ru", "Ru", "Ru", "Ru", "Ru", "Ru", "Ru", "Ga", "Ga", "Ga", "Ga", "Ga", "Ga", "Ga", "Ga", "Ga", "Ga", "Ga", "Ga", "Ru", "Ru", "Ru", "Ru", "Ru", "Ru", "Ru", "Ru", "Ru", "Ru", "Ru", "Ru", "Ga", "Ga", "Ga", "Ga", "Ga", "Ga", "Ga", "Ga", "Ga", "Ga", "Ga", "Ga"], "cartesian_positions_angstrom": [[-13.817, 3.605, -15.339], [-11.242, 4.711, -15.289], [-12.551, 0.819, -15.296], [-9.94, 1.921, -15.247], [-8.681, 5.837, -15.199], [-15.108, 6.391, -15.37], [-7.405, 3.084, -15.153], [-4.845, 4.223, -15.126], [-3.577, 1.466, -15.117], [-6.122, 0.313, -15.13], [-0.99, 2.507, -15.218], [-2.279, 5.344, -15.158], [-11.844, 2.701, -13.841], [-13.223, 5.57, -13.818], [-10.65, 0.008, -13.762], [-9.328, 3.863, -13.722], [-8.047, 1.112, -13.652], [-14.503, 1.537, -13.76], [-0.335, 4.509, -13.802], [-4.179, 6.192, -13.63], [-2.896, 3.424, -13.646], [-5.519, 2.308, -13.619], [-6.767, 5.035, -13.608], [-1.584, 0.618, -13.678], [-13.762, 3.509, -12.446], [-11.261, 4.688, -12.268], [-12.658, 0.769, -12.087], [-8.731, 5.801, -11.987], [-0.974, 2.574, -12.012], [-3.634, 1.625, -11.896], [-4.783, 4.324, -11.878], [-7.454, 3.063, -11.875], [-9.977, 1.822, -11.994], [-6.106, 0.381, -11.907], [-2.208, 5.473, -11.998], [-15.229, 6.773, -10.755], [-11.926, 2.744, -10.98], [-13.227, 5.421, -10.897], [-6.803, 5.069, -10.793], [-9.494, 3.827, -10.743], [-10.81, -0.092, -10.759], [-2.722, 3.517, -10.65], [-4.176, 6.261, -10.632], [-5.532, 2.449, -10.601], [-14.348, 2.223, -10.536], [-0.118, 4.555, -11.198], [-8.038, 0.996, -10.645], [-1.96, 0.814, -10.594], [-11.565, 4.495, -9.492], [-15.3, -0.001, -8.408], [-13.504, 3.291, -8.539], [-7.586, 4.53, -7.577], [-1.999, 3.332, -8.326], [-5.7, 3.233, -8.312], [-7.679, 0.161, -8.359], [-3.857, 6.568, -8.27], [-11.439, 0.133, -8.292], [-9.504, 3.44, -8.286], [-15.384, 4.441, -7.54], [-1.885, 1.074, -7.527], [-13.423, 1.152, -7.479], [-9.559, 1.224, -7.453], [-3.857, 4.387, -7.429], [-5.737, 1.08, -7.432], [-11.216, 4.686, -7.28], [-5.77, 1.11, -5.104], [-7.693, 4.442, -5.104], [-1.923, 1.11, -5.104], [-3.846, 4.442, -5.104], [-13.462, 1.11, -5.104], [0.0, 4.442, -5.104], [-9.616, 1.11, -5.104], [-11.539, 4.442, -5.104], [-3.846, 2.221, -4.318], [-5.77, 5.552, -4.318], [0.0, 2.221, -4.318], [-1.923, 5.552, -4.318], [-11.539, 2.221, -4.318], [-13.462, 5.552, -4.318], [-7.693, 2.221, -4.318], [-9.616, 5.552, -4.318], [-3.846, 2.221, -1.963], [-5.77, 5.552, -1.963], [0.0, 2.221, -1.963], [-1.923, 5.552, -1.963], [-11.539, 2.221, -1.963], [-13.462, 5.552, -1.963], [-7.693, 2.221, -1.963], [-9.616, 5.552, -1.963], [-1.923, 3.331, -1.178], [-3.846, 0.0, -1.178], [-13.462, 3.331, -1.178], [0.0, 6.662, -1.178], [-9.616, 3.331, -1.178], [-11.539, 6.662, -1.178], [-5.77, 3.331, -1.178], [-7.693, 6.662, -1.178], [-1.923, 3.331, 1.178], [-3.846, 6.662, 1.178], [-13.462, 3.331, 1.178], [0.0, 6.662, 1.178], [-9.616, 3.331, 1.178], [-11.539, 6.662, 1.178], [-5.77, 3.331, 1.178], [-7.693, 6.662, 1.178], [0.0, 4.442, 1.963], [-1.923, 1.11, 1.963], [-11.539, 4.442, 1.963], [-13.462, 1.11, 1.963], [-7.693, 4.442, 1.963], [-9.616, 1.11, 1.963], [-3.846, 4.442, 1.963], [-5.77, 1.11, 1.963], [0.0, 4.442, 4.318], [-1.923, 1.11, 4.318], [-11.539, 4.442, 4.318], [-13.462, 1.11, 4.318], [-7.693, 4.442, 4.318], [-9.616, 1.11, 4.318], [-3.846, 4.442, 4.318], [-5.77, 1.11, 4.318], [-13.462, 5.552, 5.104], [0.0, 2.221, 5.104], [-9.616, 5.552, 5.104], [-11.539, 2.221, 5.104], [-5.77, 5.552, 5.104], [-7.693, 2.221, 5.104], [-1.923, 5.552, 5.104], [-3.846, 2.221, 5.104], [-11.475, 0.867, 7.082], [-5.774, 5.72, 7.402], [-7.69, 2.451, 7.411], [-15.407, 2.299, 7.428], [-1.945, 5.552, 7.418], [-3.914, 2.251, 7.537], [-13.446, 5.835, 7.575], [-9.648, 5.888, 7.608], [-11.603, 2.655, 8.614], [-0.127, 6.769, 8.236], [-1.961, 3.313, 8.212], [-5.803, 3.57, 8.264], [-7.608, 0.283, 8.233], [-13.758, 3.672, 8.449], [-3.827, 6.621, 8.31], [-9.458, 3.632, 8.379], [-11.736, 0.155, 9.292], [-1.986, 2.884, 10.532], [-5.933, 4.36, 10.54], [-0.61, 6.721, 10.566], [-3.399, 5.705, 10.534], [-14.716, 3.948, 10.654], [-7.288, 0.547, 10.56], [-8.642, 3.386, 10.621], [-9.907, 6.133, 10.757], [-4.618, 1.674, 10.678], [-11.087, 2.21, 10.846], [-13.476, 1.056, 10.775], [-12.295, 5.07, 10.837], [-1.401, 4.821, 11.754], [-7.859, 5.27, 11.805], [-15.476, 2.008, 11.832], [-3.967, 3.676, 11.781], [-6.581, 2.487, 11.832], [-2.65, 0.914, 11.805], [-5.31, 6.386, 11.826], [-9.121, 1.419, 11.939], [-12.942, 3.09, 12.104], [-10.408, 4.193, 12.118], [-14.241, 5.851, 12.087], [-11.674, 0.318, 12.202], [-3.328, 5.599, 13.487], [-4.616, 1.697, 13.489], [-2.038, 2.835, 13.517], [-5.908, 4.456, 13.508], [-7.194, 0.567, 13.566], [-0.782, 6.722, 13.582], [-8.459, 3.349, 13.611], [-14.898, 3.922, 13.644], [-9.73, 6.131, 13.674], [-13.62, 1.158, 13.706], [-11.032, 2.261, 13.745], [-12.33, 5.026, 13.748], [-3.972, 3.64, 15.007], [-1.435, 4.766, 15.062], [-2.706, 0.874, 15.032], [-5.25, 6.41, 15.02], [-6.524, 2.521, 15.036], [-7.805, 5.29, 15.072], [-15.548, 1.995, 15.118], [-9.091, 1.409, 15.13], [-12.978, 3.096, 15.214], [-14.267, 5.877, 15.184], [-10.383, 4.199, 15.198], [-11.681, 0.317, 15.214], [-9.753, 6.145, 16.686], [-8.456, 3.355, 16.644], [-7.168, 0.578, 16.609], [-12.328, 5.043, 16.729], [-11.041, 2.264, 16.716], [-0.793, 6.706, 16.659], [-14.898, 3.932, 16.695], [-13.617, 1.153, 16.718], [-3.339, 5.585, 16.596], [-2.068, 2.814, 16.623], [-5.883, 4.468, 16.586], [-4.608, 1.692, 16.584], [-10.402, 4.212, 18.237], [-9.115, 1.422, 18.185], [-7.822, 5.3, 18.13], [-12.97, 3.105, 18.263], [-11.694, 0.337, 18.26], [-1.422, 4.756, 18.178], [-15.53, 1.989, 18.218], [-14.25, 5.877, 18.25], [-3.972, 3.633, 18.122], [-2.695, 0.861, 18.152], [-6.53, 2.521, 18.102], [-5.253, 6.406, 18.12], [-9.786, 6.168, 19.722], [-8.478, 3.344, 19.671], [-7.183, 0.594, 19.643], [-12.327, 5.064, 19.791], [-11.042, 2.287, 19.778], [-0.764, 6.695, 19.742], [-14.886, 3.935, 19.774], [-13.608, 1.168, 19.793], [-3.337, 5.571, 19.683], [-2.057, 2.807, 19.71], [-5.889, 4.447, 19.638], [-4.611, 1.681, 19.661]]}, "structure_relaxed_in_r2scan": {"lattice_angstrom": [[0.0, 6.662, 0.0], [-15.386, 0.0, 0.0], [7.269, -1.077, 36.533]], "species": ["Ru", "Ru", "Ru", "Ru", "Ru", "Ru", "Ru", "Ru", "Ru", "Ru", "Ru", "Ru", "Ga", "Ga", "Ga", "Ga", "Ga", "Ga", "Ga", "Ga", "Ga", "Ga", "Ga", "Ga", "Ru", "Ru", "Ru", "Ru", "Ru", "Ru", "Ru", "Ru", "Ru", "Ru", "Ru", "Ru", "Si", "Si", "Si", "Si", "Si", "Si", "Si", "Si", "Si", "Si", "Si", "Si", "Ru", "Si", "Si", "Si", "Si", "Si", "Si", "Si", "Si", "Si", "Si", "Si", "Si", "Si", "Si", "Si", "Si", "Si", "Si", "Si", "Si", "Si", "Si", "Si", "Si", "Si", "Si", "Si", "Si", "Si", "Si", "Si", "Si", "Si", "Si", "Si", "Si", "Si", "Si", "Si", "Si", "Si", "Si", "Si", "Si", "Si", "Si", "Si", "Si", "Si", "Si", "Si", "Si", "Si", "Si", "Si", "Si", "Si", "Si", "Si", "Si", "Si", "Si", "Si", "Si", "Si", "Si", "Si", "Si", "Si", "Si", "Si", "Si", "Si", "Si", "Si", "Si", "Si", "Si", "Si", "Si", "Si", "Si", "Si", "Si", "Si", "Si", "Si", "Si", "Si", "Si", "Si", "Si", "Si", "Si", "Si", "Si", "Ru", "Si", "Si", "Si", "Si", "Si", "Si", "Si", "Si", "Si", "Si", "Si", "Si", "Ru", "Ru", "Ru", "Ru", "Ru", "Ru", "Ru", "Ru", "Ru", "Ru", "Ru", "Ru", "Ga", "Ga", "Ga", "Ga", "Ga", "Ga", "Ga", "Ga", "Ga", "Ga", "Ga", "Ga", "Ru", "Ru", "Ru", "Ru", "Ru", "Ru", "Ru", "Ru", "Ru", "Ru", "Ru", "Ru", "Ga", "Ga", "Ga", "Ga", "Ga", "Ga", "Ga", "Ga", "Ga", "Ga", "Ga", "Ga", "Ru", "Ru", "Ru", "Ru", "Ru", "Ru", "Ru", "Ru", "Ru", "Ru", "Ru", "Ru", "Ga", "Ga", "Ga", "Ga", "Ga", "Ga", "Ga", "Ga", "Ga", "Ga", "Ga", "Ga"], "cartesian_positions_angstrom": [[-13.829, 3.623, -15.33], [-11.242, 4.716, -15.265], [-12.566, 0.821, -15.269], [-9.936, 1.92, -15.246], [-8.693, 5.834, -15.201], [-15.094, 6.375, -15.432], [-7.405, 3.073, -15.169], [-4.836, 4.217, -15.148], [-3.604, 1.459, -15.116], [-6.129, 0.306, -15.144], [-0.99, 2.493, -15.223], [-2.284, 5.335, -15.155], [-11.818, 2.694, -13.81], [-13.222, 5.58, -13.79], [-10.656, 0.028, -13.726], [-9.317, 3.856, -13.699], [-8.045, 1.093, -13.634], [-14.514, 1.505, -13.741], [-0.346, 4.523, -13.794], [-4.193, 6.186, -13.61], [-2.89, 3.412, -13.64], [-5.53, 2.316, -13.61], [-6.767, 5.028, -13.611], [-1.598, 0.602, -13.687], [-13.754, 3.499, -12.473], [-11.236, 4.715, -12.23], [-12.674, 0.777, -12.023], [-8.718, 5.778, -11.945], [-0.948, 2.574, -12.042], [-3.633, 1.646, -11.912], [-4.756, 4.331, -11.86], [-7.435, 3.038, -11.889], [-9.942, 1.799, -11.952], [-6.085, 0.387, -11.887], [-2.205, 5.466, -11.986], [-15.205, 6.742, -10.784], [-11.915, 2.744, -10.987], [-13.22, 5.374, -10.893], [-6.781, 5.045, -10.874], [-9.484, 3.807, -10.691], [-10.82, -0.072, -10.69], [-2.698, 3.495, -10.623], [-4.157, 6.283, -10.603], [-5.529, 2.446, -10.581], [-14.348, 2.237, -10.524], [-0.119, 4.515, -11.171], [-8.03, 0.983, -10.604], [-1.919, 0.836, -10.708], [-11.606, 4.457, -9.464], [-15.316, -0.004, -8.405], [-13.53, 3.289, -8.521], [-7.58, 4.541, -7.614], [-1.998, 3.344, -8.31], [-5.686, 3.224, -8.316], [-7.703, 0.204, -8.341], [-3.869, 6.58, -8.266], [-11.438, 0.142, -8.295], [-9.487, 3.439, -8.281], [-15.389, 4.449, -7.539], [-1.888, 1.074, -7.536], [-13.437, 1.147, -7.484], [-9.575, 1.233, -7.433], [-3.861, 4.391, -7.426], [-5.746, 1.09, -7.418], [-11.178, 4.706, -7.278], [-5.77, 1.11, -5.104], [-7.693, 4.442, -5.104], [-1.923, 1.11, -5.104], [-3.846, 4.442, -5.104], [-13.462, 1.11, -5.104], [0.0, 4.442, -5.104], [-9.616, 1.11, -5.104], [-11.539, 4.442, -5.104], [-3.846, 2.221, -4.318], [-5.77, 5.552, -4.318], [0.0, 2.221, -4.318], [-1.923, 5.552, -4.318], [-11.539, 2.221, -4.318], [-13.462, 5.552, -4.318], [-7.693, 2.221, -4.318], [-9.616, 5.552, -4.318], [-3.846, 2.221, -1.963], [-5.77, 5.552, -1.963], [0.0, 2.221, -1.963], [-1.923, 5.552, -1.963], [-11.539, 2.221, -1.963], [-13.462, 5.552, -1.963], [-7.693, 2.221, -1.963], [-9.616, 5.552, -1.963], [-1.923, 3.331, -1.178], [-3.846, 0.0, -1.178], [-13.462, 3.331, -1.178], [0.0, 6.662, -1.178], [-9.616, 3.331, -1.178], [-11.539, 6.662, -1.178], [-5.77, 3.331, -1.178], [-7.693, 6.662, -1.178], [-1.923, 3.331, 1.178], [-3.846, 6.662, 1.178], [-13.462, 3.331, 1.178], [0.0, 6.662, 1.178], [-9.616, 3.331, 1.178], [-11.539, 6.662, 1.178], [-5.77, 3.331, 1.178], [-7.693, 6.662, 1.178], [0.0, 4.442, 1.963], [-1.923, 1.11, 1.963], [-11.539, 4.442, 1.963], [-13.462, 1.11, 1.963], [-7.693, 4.442, 1.963], [-9.616, 1.11, 1.963], [-3.846, 4.442, 1.963], [-5.77, 1.11, 1.963], [0.0, 4.442, 4.318], [-1.923, 1.11, 4.318], [-11.539, 4.442, 4.318], [-13.462, 1.11, 4.318], [-7.693, 4.442, 4.318], [-9.616, 1.11, 4.318], [-3.846, 4.442, 4.318], [-5.77, 1.11, 4.318], [-13.462, 5.552, 5.104], [0.0, 2.221, 5.104], [-9.616, 5.552, 5.104], [-11.539, 2.221, 5.104], [-5.77, 5.552, 5.104], [-7.693, 2.221, 5.104], [-1.923, 5.552, 5.104], [-3.846, 2.221, 5.104], [-11.466, 0.882, 7.116], [-5.759, 5.729, 7.392], [-7.685, 2.464, 7.405], [-15.41, 2.284, 7.433], [-1.928, 5.545, 7.405], [-3.928, 2.251, 7.555], [-13.442, 5.808, 7.567], [-9.616, 5.898, 7.605], [-11.58, 2.665, 8.625], [-0.112, 6.75, 8.226], [-1.968, 3.307, 8.212], [-5.815, 3.598, 8.285], [-7.583, 0.295, 8.24], [-13.751, 3.659, 8.44], [-3.796, 6.593, 8.296], [-9.448, 3.642, 8.389], [-11.779, 0.117, 9.3], [-1.99, 2.902, 10.529], [-5.94, 4.376, 10.556], [-0.61, 6.743, 10.542], [-3.399, 5.747, 10.524], [-14.719, 3.967, 10.628], [-7.282, 0.562, 10.55], [-8.647, 3.422, 10.628], [-9.914, 6.152, 10.786], [-4.623, 1.707, 10.791], [-11.106, 2.267, 10.865], [-13.493, 1.061, 10.804], [-12.323, 5.064, 10.876], [-1.414, 4.856, 11.724], [-7.862, 5.301, 11.814], [-15.492, 2.033, 11.81], [-3.964, 3.716, 11.805], [-6.594, 2.503, 11.852], [-2.648, 0.94, 11.838], [-5.318, 6.398, 11.844], [-9.12, 1.439, 11.914], [-12.974, 3.112, 12.132], [-10.405, 4.216, 12.137], [-14.269, 5.869, 12.105], [-11.679, 0.339, 12.192], [-3.326, 5.625, 13.494], [-4.612, 1.72, 13.517], [-2.033, 2.854, 13.521], [-5.903, 4.462, 13.518], [-7.195, 0.583, 13.569], [-0.792, 6.735, 13.584], [-8.457, 3.37, 13.614], [-14.912, 3.929, 13.655], [-9.732, 6.159, 13.682], [-13.626, 1.163, 13.718], [-11.034, 2.278, 13.744], [-12.338, 5.04, 13.755], [-3.959, 3.66, 15.049], [-1.441, 4.778, 15.096], [-2.699, 0.886, 15.069], [-5.252, 6.42, 15.052], [-6.521, 2.537, 15.07], [-7.806, 5.311, 15.094], [-15.547, 2.005, 15.143], [-9.082, 1.431, 15.149], [-12.98, 3.106, 15.246], [-14.274, 5.886, 15.211], [-10.385, 4.209, 15.218], [-11.675, 0.328, 15.223], [-9.75, 6.158, 16.696], [-8.454, 3.372, 16.667], [-7.17, 0.588, 16.634], [-12.326, 5.055, 16.744], [-11.039, 2.278, 16.731], [-0.798, 6.719, 16.688], [-14.901, 3.936, 16.719], [-13.612, 1.159, 16.738], [-3.343, 5.604, 16.634], [-2.06, 2.821, 16.657], [-5.887, 4.486, 16.617], [-4.603, 1.703, 16.61], [-10.395, 4.223, 18.265], [-9.115, 1.428, 18.209], [-7.826, 5.316, 18.172], [-12.963, 3.117, 18.294], [-11.692, 0.345, 18.282], [-1.424, 4.766, 18.224], [-15.524, 1.994, 18.258], [-14.254, 5.882, 18.275], [-3.967, 3.642, 18.169], [-2.701, 0.874, 18.206], [-6.523, 2.533, 18.13], [-5.259, 6.426, 18.166], [-9.798, 6.185, 19.776], [-8.481, 3.334, 19.713], [-7.185, 0.625, 19.698], [-12.326, 5.078, 19.826], [-11.033, 2.284, 19.818], [-0.766, 6.701, 19.79], [-14.886, 3.942, 19.822], [-13.604, 1.172, 19.828], [-3.348, 5.588, 19.745], [-2.057, 2.817, 19.764], [-5.87, 4.459, 19.688], [-4.616, 1.699, 19.732]]}}, {"contact_face": "(210)", "contact_strains_percent": [2.6, -0.6], "area_angstrom2": 102.5, "formula": "Ga45Ru52Si120", "electron_barrier_eV": 0.65, "hole_barrier_eV": 0.46, "interface_energy_J_per_m2": 0.24, "rough_electron_barriers_at_the_semiconductors_upper_and_lower_faces_from_the_field_in_its_middle_eV": [0.52, 0.79], "depth_of_the_deepest_atom_whose_bonding_differs_from_the_bulks_angstrom": 4.0, "k_mesh": [4, 2, 1], "largest_force_eV_per_angstrom": 0.135, "relaxation_settled": true, "thickest_mixed_layer_angstrom": 1.3, "contact_atoms": 97, "contact_atoms_over_3.6_angstrom_from_the_semiconductors": 55, "structure_from_the_learned_potential": {"lattice_angstrom": [[0.0, 6.662, 0.0], [-15.386, 0.0, 0.0], [-3.216, 1.329, 35.847]], "species": ["Ru", "Ru", "Ru", "Ru", "Ru", "Ga", "Ga", "Ga", "Ga", "Ga", "Ru", "Ru", "Ru", "Ru", "Ru", "Ga", "Ga", "Ga", "Ga", "Ga", "Ru", "Ru", "Ru", "Ru", "Si", "Si", "Si", "Si", "Si", "Ru", "Ru", "Si", "Si", "Si", "Si", "Si", "Si", "Si", "Si", "Si", "Si", "Si", "Si", "Si", "Si", "Si", "Si", "Si", "Si", "Si", "Si", "Si", "Si", "Si", "Si", "Si", "Si", "Si", "Si", "Si", "Si", "Si", "Si", "Si", "Si", "Si", "Si", "Si", "Si", "Si", "Si", "Si", "Si", "Si", "Si", "Si", "Si", "Si", "Si", "Si", "Si", "Si", "Si", "Si", "Si", "Si", "Si", "Si", "Si", "Si", "Si", "Si", "Si", "Si", "Si", "Si", "Si", "Si", "Si", "Si", "Si", "Si", "Si", "Si", "Si", "Si", "Si", "Si", "Si", "Si", "Si", "Si", "Si", "Si", "Si", "Si", "Si", "Si", "Si", "Si", "Si", "Si", "Si", "Si", "Si", "Si", "Si", "Si", "Si", "Si", "Si", "Si", "Si", "Si", "Si", "Si", "Si", "Ru", "Si", "Si", "Ru", "Si", "Si", "Si", "Si", "Si", "Ru", "Si", "Si", "Ru", "Ru", "Ru", "Ga", "Ga", "Ga", "Ga", "Ru", "Ru", "Ga", "Ru", "Ru", "Ru", "Ga", "Ga", "Ga", "Ga", "Ga", "Ru", "Ru", "Ru", "Ru", "Ru", "Ga", "Ga", "Ga", "Ga", "Ga", "Ru", "Ru", "Ru", "Ru", "Ru", "Ga", "Ga", "Ga", "Ga", "Ga", "Ru", "Ru", "Ru", "Ru", "Ru", "Ga", "Ga", "Ga", "Ga", "Ga", "Ru", "Ru", "Ru", "Ru", "Ru", "Ga", "Ga", "Ga", "Ga", "Ga", "Ru", "Ru", "Ru", "Ru", "Ru", "Ga", "Ga", "Ga", "Ga", "Ga"], "cartesian_positions_angstrom": [[-9.876, 2.534, -15.435], [-12.943, 2.529, -15.398], [-6.836, 2.587, -15.385], [-0.597, 2.553, -15.35], [-3.77, 2.636, -15.283], [-2.197, 4.588, -14.731], [-11.399, 4.498, -14.81], [-8.376, 4.53, -14.807], [-14.456, 4.497, -14.748], [-5.296, 4.592, -14.689], [-9.882, 6.461, -13.987], [-6.84, 6.485, -13.932], [-12.937, 6.418, -13.935], [-0.578, 6.39, -13.853], [-3.742, 6.617, -13.614], [-2.144, 1.988, -13.583], [-5.442, 1.94, -13.478], [-11.407, 1.797, -13.531], [-14.396, 1.777, -13.454], [-8.386, 1.849, -13.461], [-9.889, 3.812, -12.583], [-12.865, 3.77, -12.51], [-6.94, 3.872, -12.41], [-0.419, 3.636, -12.332], [-11.406, 5.748, -12.23], [-8.405, 5.791, -12.221], [-1.886, 5.43, -12.139], [-5.513, 5.811, -12.115], [-14.366, 5.685, -12.114], [-3.844, 4.07, -12.07], [-1.854, 0.96, -11.467], [-4.061, 1.679, -11.417], [-11.336, 2.72, -11.088], [-8.572, 2.905, -10.812], [-14.124, 2.871, -10.685], [-5.656, 3.2, -10.608], [-1.974, 3.214, -10.584], [-3.652, 6.124, -10.57], [-15.043, 0.63, -10.496], [-8.62, 0.534, -10.379], [-10.99, 0.477, -10.356], [-9.518, 3.304, -8.448], [-13.52, 3.316, -8.358], [-5.761, 3.306, -8.252], [-7.76, 0.014, -8.245], [-15.356, 0.026, -8.242], [-3.835, 6.559, -8.243], [-1.924, 3.331, -8.228], [-11.541, 0.036, -8.156], [-11.514, 4.405, -7.585], [-5.777, 1.065, -7.504], [-7.696, 4.439, -7.487], [-1.923, 1.088, -7.47], [-15.378, 4.455, -7.474], [-13.474, 1.145, -7.423], [-3.847, 4.385, -7.424], [-9.618, 1.162, -7.401], [-5.77, 1.11, -5.104], [-7.693, 4.442, -5.104], [-1.923, 1.11, -5.104], [-3.846, 4.442, -5.104], [-13.462, 1.11, -5.104], [0.0, 4.442, -5.104], [-9.616, 1.11, -5.104], [-11.539, 4.442, -5.104], [-3.846, 2.221, -4.318], [-5.77, 5.552, -4.318], [0.0, 2.221, -4.318], [-1.923, 5.552, -4.318], [-11.539, 2.221, -4.318], [-13.462, 5.552, -4.318], [-7.693, 2.221, -4.318], [-9.616, 5.552, -4.318], [-3.846, 2.221, -1.963], [-5.77, 5.552, -1.963], [0.0, 2.221, -1.963], [-1.923, 5.552, -1.963], [-11.539, 2.221, -1.963], [-13.462, 5.552, -1.963], [-7.693, 2.221, -1.963], [-9.616, 5.552, -1.963], [-1.923, 3.331, -1.178], [-3.846, 0.0, -1.178], [-13.462, 3.331, -1.178], [0.0, 6.662, -1.178], [-9.616, 3.331, -1.178], [-11.539, 6.662, -1.178], [-5.77, 3.331, -1.178], [-7.693, 6.662, -1.178], [-1.923, 3.331, 1.178], [-3.846, 6.662, 1.178], [-13.462, 3.331, 1.178], [0.0, 6.662, 1.178], [-9.616, 3.331, 1.178], [-11.539, 6.662, 1.178], [-5.77, 3.331, 1.178], [-7.693, 6.662, 1.178], [0.0, 4.442, 1.963], [-1.923, 1.11, 1.963], [-11.539, 4.442, 1.963], [-13.462, 1.11, 1.963], [-7.693, 4.442, 1.963], [-9.616, 1.11, 1.963], [-3.846, 4.442, 1.963], [-5.77, 1.11, 1.963], [0.0, 4.442, 4.318], [-1.923, 1.11, 4.318], [-11.539, 4.442, 4.318], [-13.462, 1.11, 4.318], [-7.693, 4.442, 4.318], [-9.616, 1.11, 4.318], [-3.846, 4.442, 4.318], [-5.77, 1.11, 4.318], [-13.462, 5.552, 5.104], [0.0, 2.221, 5.104], [-9.616, 5.552, 5.104], [-11.539, 2.221, 5.104], [-5.77, 5.552, 5.104], [-7.693, 2.221, 5.104], [-1.923, 5.552, 5.104], [-3.846, 2.221, 5.104], [-11.558, 2.247, 7.394], [-1.768, 5.404, 7.406], [-5.772, 5.538, 7.425], [-0.009, 2.2, 7.447], [-9.636, 5.456, 7.507], [-3.801, 2.237, 7.561], [-13.505, 5.457, 7.543], [-3.71, -0.055, 7.998], [-7.756, 6.659, 8.234], [-11.567, 0.012, 8.205], [-7.698, 2.236, 7.465], [-15.372, 0.026, 8.344], [-5.873, 3.375, 8.427], [-9.663, 3.188, 8.414], [-13.465, 3.164, 8.437], [-1.768, 3.297, 8.577], [-2.137, 5.675, 9.779], [-4.442, 5.681, 10.089], [-10.367, 5.212, 10.06], [-3.91, 3.205, 9.856], [-12.831, 5.154, 10.068], [-6.794, 5.537, 10.179], [-11.607, 1.102, 10.391], [-8.343, 1.125, 10.49], [-14.874, 0.998, 10.495], [-6.856, 3.086, 10.646], [-2.524, 1.187, 10.641], [-5.11, 1.445, 10.893], [-9.987, 2.885, 10.753], [-0.979, 2.898, 10.838], [-13.228, 2.855, 10.793], [-14.839, 4.728, 11.788], [-8.448, 4.686, 11.942], [-2.44, 4.521, 12.005], [-5.245, 4.377, 12.075], [-10.002, 0.09, 11.937], [-13.163, 0.046, 11.94], [-11.579, 4.591, 12.106], [-6.899, 0.268, 12.184], [-3.858, 6.636, 12.265], [-0.859, 0.166, 12.25], [-14.681, 2.049, 13.058], [-11.585, 1.999, 13.052], [-8.498, 2.042, 13.133], [-2.331, 2.033, 13.239], [-5.392, 1.996, 13.409], [-6.938, 4.043, 13.839], [-13.196, 4.011, 13.777], [-9.974, 4.017, 13.817], [-0.81, 4.033, 13.826], [-3.852, 3.993, 14.017], [-2.312, 5.998, 14.514], [-5.419, 6.004, 14.532], [-8.475, 6.019, 14.469], [-11.579, 5.979, 14.451], [-14.667, 6.017, 14.386], [-3.839, 1.252, 15.182], [-6.989, 1.299, 15.166], [-10.052, 1.284, 15.007], [-13.105, 1.28, 14.974], [-0.768, 1.294, 15.104], [-2.295, 3.278, 15.893], [-5.444, 3.295, 15.925], [-8.48, 3.298, 15.85], [-11.579, 3.29, 15.763], [-14.649, 3.284, 15.8], [-3.875, 5.307, 16.564], [-6.955, 5.316, 16.539], [-10.025, 5.303, 16.463], [-13.114, 5.296, 16.428], [-0.781, 5.291, 16.485], [-2.308, 0.611, 17.165], [-5.432, 0.625, 17.197], [-8.512, 0.63, 17.154], [-11.563, 0.623, 17.069], [-14.623, 0.616, 17.083], [-3.871, 2.595, 17.835], [-6.968, 2.622, 17.87], [-10.039, 2.61, 17.763], [-13.094, 2.59, 17.724], [-0.774, 2.588, 17.795], [-2.316, 4.59, 18.471], [-5.422, 4.608, 18.524], [-8.504, 4.619, 18.478], [-11.57, 4.602, 18.409], [-14.624, 4.579, 18.432], [-3.868, 6.602, 19.19], [-6.968, 6.642, 19.248], [-10.033, 6.611, 19.129], [-13.098, 6.587, 19.077], [-0.773, 6.576, 19.122], [-2.314, 1.876, 19.8], [-5.418, 1.922, 19.852], [-8.498, 1.932, 19.838], [-11.568, 1.907, 19.74], [-14.622, 1.882, 19.748]]}, "structure_relaxed_in_r2scan": {"lattice_angstrom": [[0.0, 6.662, 0.0], [-15.386, 0.0, 0.0], [-3.211, 1.359, 35.846]], "species": ["Ru", "Ru", "Ru", "Ru", "Ru", "Ga", "Ga", "Ga", "Ga", "Ga", "Ru", "Ru", "Ru", "Ru", "Ru", "Ga", "Ga", "Ga", "Ga", "Ga", "Ru", "Ru", "Ru", "Ru", "Si", "Si", "Si", "Si", "Si", "Ru", "Ru", "Si", "Si", "Si", "Si", "Si", "Si", "Si", "Si", "Si", "Si", "Si", "Si", "Si", "Si", "Si", "Si", "Si", "Si", "Si", "Si", "Si", "Si", "Si", "Si", "Si", "Si", "Si", "Si", "Si", "Si", "Si", "Si", "Si", "Si", "Si", "Si", "Si", "Si", "Si", "Si", "Si", "Si", "Si", "Si", "Si", "Si", "Si", "Si", "Si", "Si", "Si", "Si", "Si", "Si", "Si", "Si", "Si", "Si", "Si", "Si", "Si", "Si", "Si", "Si", "Si", "Si", "Si", "Si", "Si", "Si", "Si", "Si", "Si", "Si", "Si", "Si", "Si", "Si", "Si", "Si", "Si", "Si", "Si", "Si", "Si", "Si", "Si", "Si", "Si", "Si", "Si", "Si", "Si", "Si", "Si", "Si", "Si", "Si", "Si", "Si", "Si", "Si", "Si", "Si", "Si", "Si", "Ru", "Si", "Si", "Ru", "Si", "Si", "Si", "Si", "Si", "Ru", "Si", "Si", "Ru", "Ru", "Ru", "Ga", "Ga", "Ga", "Ga", "Ru", "Ru", "Ga", "Ru", "Ru", "Ru", "Ga", "Ga", "Ga", "Ga", "Ga", "Ru", "Ru", "Ru", "Ru", "Ru", "Ga", "Ga", "Ga", "Ga", "Ga", "Ru", "Ru", "Ru", "Ru", "Ru", "Ga", "Ga", "Ga", "Ga", "Ga", "Ru", "Ru", "Ru", "Ru", "Ru", "Ga", "Ga", "Ga", "Ga", "Ga", "Ru", "Ru", "Ru", "Ru", "Ru", "Ga", "Ga", "Ga", "Ga", "Ga", "Ru", "Ru", "Ru", "Ru", "Ru", "Ga", "Ga", "Ga", "Ga", "Ga"], "cartesian_positions_angstrom": [[-9.879, 2.531, -15.452], [-12.956, 2.545, -15.414], [-6.85, 2.558, -15.384], [-0.598, 2.566, -15.352], [-3.802, 2.633, -15.3], [-2.216, 4.585, -14.728], [-11.406, 4.5, -14.779], [-8.388, 4.516, -14.767], [-14.463, 4.5, -14.729], [-5.329, 4.584, -14.683], [-9.878, 6.47, -14.012], [-6.852, 6.482, -13.907], [-12.966, 6.435, -13.956], [-0.596, 6.404, -13.876], [-3.762, 6.602, -13.679], [-2.175, 2.014, -13.611], [-5.434, 1.947, -13.456], [-11.421, 1.8, -13.547], [-14.396, 1.789, -13.445], [-8.406, 1.854, -13.445], [-9.928, 3.828, -12.586], [-12.906, 3.805, -12.511], [-6.963, 3.858, -12.395], [-0.477, 3.648, -12.35], [-11.421, 5.79, -12.244], [-8.448, 5.801, -12.202], [-1.898, 5.438, -12.161], [-5.492, 5.776, -12.151], [-14.396, 5.725, -12.101], [-3.801, 3.998, -12.098], [-1.924, 0.954, -11.516], [-4.098, 1.661, -11.285], [-11.388, 2.708, -11.125], [-8.628, 2.902, -10.783], [-14.173, 2.831, -10.69], [-5.669, 3.228, -10.596], [-1.928, 3.139, -10.552], [-3.675, 6.072, -10.566], [-15.128, 0.611, -10.462], [-8.648, 0.53, -10.364], [-11.023, 0.471, -10.34], [-9.511, 3.3, -8.431], [-13.526, 3.318, -8.38], [-5.764, 3.324, -8.246], [-7.768, 0.013, -8.24], [-15.369, 0.02, -8.208], [-3.849, 6.563, -8.241], [-1.921, 3.337, -8.221], [-11.561, 0.032, -8.138], [-11.52, 4.397, -7.591], [-5.791, 1.074, -7.509], [-7.7, 4.442, -7.476], [-1.936, 1.087, -7.469], [-15.374, 4.448, -7.464], [-13.488, 1.152, -7.421], [-3.846, 4.39, -7.42], [-9.63, 1.151, -7.397], [-5.77, 1.11, -5.104], [-7.693, 4.442, -5.104], [-1.923, 1.11, -5.104], [-3.846, 4.442, -5.104], [-13.462, 1.11, -5.104], [0.0, 4.442, -5.104], [-9.616, 1.11, -5.104], [-11.539, 4.442, -5.104], [-3.846, 2.221, -4.318], [-5.77, 5.552, -4.318], [0.0, 2.221, -4.318], [-1.923, 5.552, -4.318], [-11.539, 2.221, -4.318], [-13.462, 5.552, -4.318], [-7.693, 2.221, -4.318], [-9.616, 5.552, -4.318], [-3.846, 2.221, -1.963], [-5.77, 5.552, -1.963], [0.0, 2.221, -1.963], [-1.923, 5.552, -1.963], [-11.539, 2.221, -1.963], [-13.462, 5.552, -1.963], [-7.693, 2.221, -1.963], [-9.616, 5.552, -1.963], [-1.923, 3.331, -1.178], [-3.846, 0.0, -1.178], [-13.462, 3.331, -1.178], [0.0, 6.662, -1.178], [-9.616, 3.331, -1.178], [-11.539, 6.662, -1.178], [-5.77, 3.331, -1.178], [-7.693, 6.662, -1.178], [-1.923, 3.331, 1.178], [-3.846, 6.662, 1.178], [-13.462, 3.331, 1.178], [0.0, 6.662, 1.178], [-9.616, 3.331, 1.178], [-11.539, 6.662, 1.178], [-5.77, 3.331, 1.178], [-7.693, 6.662, 1.178], [0.0, 4.442, 1.963], [-1.923, 1.11, 1.963], [-11.539, 4.442, 1.963], [-13.462, 1.11, 1.963], [-7.693, 4.442, 1.963], [-9.616, 1.11, 1.963], [-3.846, 4.442, 1.963], [-5.77, 1.11, 1.963], [0.0, 4.442, 4.318], [-1.923, 1.11, 4.318], [-11.539, 4.442, 4.318], [-13.462, 1.11, 4.318], [-7.693, 4.442, 4.318], [-9.616, 1.11, 4.318], [-3.846, 4.442, 4.318], [-5.77, 1.11, 4.318], [-13.462, 5.552, 5.104], [0.0, 2.221, 5.104], [-9.616, 5.552, 5.104], [-11.539, 2.221, 5.104], [-5.77, 5.552, 5.104], [-7.693, 2.221, 5.104], [-1.923, 5.552, 5.104], [-3.846, 2.221, 5.104], [-11.538, 2.329, 7.377], [-1.759, 5.401, 7.38], [-5.737, 5.519, 7.424], [-0.015, 2.212, 7.459], [-9.611, 5.497, 7.518], [-3.812, 2.244, 7.559], [-13.455, 5.497, 7.539], [-3.71, -0.051, 8.011], [-7.708, 6.673, 8.257], [-11.541, 0.11, 8.181], [-7.669, 2.258, 7.485], [-15.34, 0.02, 8.351], [-5.816, 3.364, 8.457], [-9.645, 3.184, 8.458], [-13.449, 3.138, 8.475], [-1.803, 3.248, 8.59], [-2.052, 5.56, 9.683], [-4.337, 5.696, 10.183], [-10.386, 5.11, 10.047], [-3.861, 3.206, 9.983], [-12.819, 5.053, 10.053], [-6.712, 5.52, 10.216], [-11.604, 1.016, 10.385], [-8.32, 1.042, 10.536], [-14.882, 0.953, 10.516], [-6.85, 3.056, 10.693], [-2.554, 1.066, 10.728], [-5.109, 1.442, 10.974], [-9.972, 2.792, 10.82], [-1.019, 2.836, 10.87], [-13.221, 2.759, 10.855], [-14.874, 4.665, 11.774], [-8.429, 4.641, 11.945], [-2.501, 4.526, 11.996], [-5.218, 4.359, 12.122], [-10.028, -0.03, 11.931], [-13.164, -0.076, 11.917], [-11.583, 4.476, 12.123], [-6.941, 0.176, 12.262], [-3.972, 6.672, 12.437], [-0.914, 0.093, 12.247], [-14.713, 1.994, 13.049], [-11.603, 1.927, 13.026], [-8.497, 2.002, 13.137], [-2.346, 2.009, 13.257], [-5.425, 1.986, 13.464], [-6.946, 4.016, 13.869], [-13.227, 3.963, 13.788], [-9.958, 3.984, 13.837], [-0.839, 3.994, 13.809], [-3.857, 3.984, 14.098], [-2.314, 5.993, 14.507], [-5.467, 6.001, 14.564], [-8.481, 6.002, 14.473], [-11.585, 5.939, 14.426], [-14.686, 5.978, 14.381], [-3.832, 1.264, 15.23], [-7.037, 1.292, 15.207], [-10.093, 1.256, 14.981], [-13.12, 1.238, 14.945], [-0.758, 1.269, 15.107], [-2.273, 3.258, 15.926], [-5.483, 3.286, 15.965], [-8.488, 3.29, 15.873], [-11.59, 3.26, 15.758], [-14.677, 3.263, 15.809], [-3.887, 5.338, 16.55], [-6.964, 5.314, 16.56], [-10.037, 5.297, 16.454], [-13.12, 5.277, 16.4], [-0.791, 5.285, 16.465], [-2.305, 0.618, 17.185], [-5.451, 0.639, 17.221], [-8.544, 0.623, 17.174], [-11.579, 0.614, 17.063], [-14.623, 0.604, 17.086], [-3.893, 2.624, 17.856], [-6.994, 2.622, 17.929], [-10.059, 2.606, 17.76], [-13.112, 2.591, 17.717], [-0.773, 2.586, 17.836], [-2.324, 4.615, 18.454], [-5.424, 4.633, 18.525], [-8.535, 4.632, 18.479], [-11.581, 4.611, 18.395], [-14.625, 4.601, 18.42], [-3.874, 6.63, 19.201], [-6.986, 6.655, 19.261], [-10.058, 6.617, 19.146], [-13.101, 6.596, 19.075], [-0.77, 6.584, 19.12], [-2.326, 1.902, 19.808], [-5.419, 1.943, 19.869], [-8.527, 1.933, 19.865], [-11.578, 1.922, 19.738], [-14.62, 1.895, 19.763]]}}, {"contact_face": "(210)", "contact_strains_percent": [-0.6, -3.8], "area_angstrom2": 76.9, "formula": "Ga36Ru41Si98", "electron_barrier_eV": 0.49, "hole_barrier_eV": 0.63, "interface_energy_J_per_m2": 0.11, "k_mesh": [4, 2, 1], "largest_force_eV_per_angstrom": 0.079, "relaxation_settled": true, "thickest_mixed_layer_angstrom": 0.8, "contact_atoms": 77, "contact_atoms_over_3.6_angstrom_from_the_semiconductors": 44, "structure_from_the_learned_potential": {"lattice_angstrom": [[0.0, 6.662, 0.0], [-11.539, 0.0, 0.0], [-1.91, -1.295, 38.177]], "species": ["Ru", "Ru", "Ru", "Ru", "Ga", "Ga", "Ga", "Ga", "Ru", "Ru", "Ru", "Ru", "Ga", "Ga", "Ga", "Ga", "Ru", "Ru", "Ru", "Ru", "Si", "Si", "Si", "Si", "Si", "Si", "Si", "Si", "Si", "Si", "Si", "Si", "Si", "Si", "Si", "Si", "Si", "Si", "Si", "Si", "Si", "Si", "Si", "Si", "Si", "Si", "Si", "Si", "Si", "Si", "Si", "Si", "Si", "Si", "Si", "Si", "Si", "Si", "Si", "Si", "Si", "Si", "Si", "Si", "Si", "Si", "Si", "Si", "Si", "Si", "Si", "Si", "Si", "Si", "Si", "Si", "Si", "Si", "Si", "Si", "Si", "Si", "Si", "Si", "Si", "Si", "Si", "Si", "Si", "Si", "Si", "Si", "Si", "Si", "Si", "Si", "Si", "Si", "Si", "Si", "Si", "Si", "Si", "Si", "Si", "Si", "Si", "Si", "Si", "Si", "Si", "Si", "Si", "Si", "Ru", "Ru", "Si", "Si", "Si", "Si", "Ru", "Ru", "Ru", "Ga", "Ga", "Ga", "Ga", "Ru", "Ru", "Ru", "Ru", "Ga", "Ga", "Ga", "Ga", "Ru", "Ru", "Ru", "Ru", "Ga", "Ga", "Ga", "Ga", "Ru", "Ru", "Ru", "Ru", "Ga", "Ga", "Ga", "Ga", "Ru", "Ru", "Ru", "Ru", "Ga", "Ga", "Ga", "Ga", "Ru", "Ru", "Ru", "Ru", "Ga", "Ga", "Ga", "Ga", "Ru", "Ru", "Ru", "Ru", "Ga", "Ga", "Ga", "Ga"], "cartesian_positions_angstrom": [[-2.872, 2.159, -15.58], [-8.662, 2.16, -15.569], [-5.765, 2.161, -15.563], [-11.536, 2.162, -15.545], [-7.214, 4.147, -14.926], [-4.317, 4.148, -14.931], [-1.43, 4.145, -14.915], [-10.105, 4.145, -14.91], [-2.856, 6.122, -14.129], [-8.673, 6.123, -14.122], [-11.534, 6.121, -14.099], [-5.764, 6.098, -14.078], [-4.316, 1.471, -13.586], [-7.215, 1.471, -13.582], [-1.424, 1.503, -13.536], [-10.113, 1.504, -13.531], [-2.852, 3.485, -12.708], [-8.671, 3.486, -12.703], [-5.762, 3.492, -12.657], [-11.532, 3.535, -12.489], [-4.247, 5.434, -12.337], [-7.278, 5.434, -12.334], [-1.45, 5.445, -12.274], [-10.078, 5.445, -12.272], [-4.168, 2.397, -11.094], [-7.356, 2.397, -11.09], [-9.986, 2.782, -10.793], [-1.537, 2.783, -10.794], [-10.388, 0.396, -10.538], [-1.152, 0.394, -10.528], [-4.569, 0.129, -10.424], [-6.951, 0.13, -10.424], [-5.76, 3.949, -10.308], [-9.647, 3.295, -8.414], [-1.882, 3.293, -8.414], [-11.53, 6.593, -8.327], [-3.851, 6.639, -8.206], [-7.674, 6.639, -8.208], [-5.764, 3.366, -8.093], [-1.902, 1.113, -7.496], [-9.623, 1.115, -7.496], [-11.535, 4.382, -7.514], [-3.773, 4.415, -7.455], [-7.757, 4.416, -7.456], [-5.764, 1.093, -7.408], [-5.77, 1.11, -5.104], [-7.693, 4.442, -5.104], [-1.923, 1.11, -5.104], [-3.846, 4.442, -5.104], [-9.616, 1.11, -5.104], [0.0, 4.442, -5.104], [-3.846, 2.221, -4.318], [-5.77, 5.552, -4.318], [0.0, 2.221, -4.318], [-1.923, 5.552, -4.318], [-7.693, 2.221, -4.318], [-9.616, 5.552, -4.318], [-3.846, 2.221, -1.963], [-5.77, 5.552, -1.963], [0.0, 2.221, -1.963], [-1.923, 5.552, -1.963], [-7.693, 2.221, -1.963], [-9.616, 5.552, -1.963], [-1.923, 3.331, -1.178], [-3.846, 6.662, -1.178], [-9.616, 3.331, -1.178], [0.0, 6.662, -1.178], [-5.77, 3.331, -1.178], [-7.693, 6.662, -1.178], [-1.923, 3.331, 1.178], [-3.846, 6.662, 1.178], [-9.616, 3.331, 1.178], [0.0, 6.662, 1.178], [-5.77, 3.331, 1.178], [-7.693, 6.662, 1.178], [0.0, 4.442, 1.963], [-1.923, 1.11, 1.963], [-7.693, 4.442, 1.963], [-9.616, 1.11, 1.963], [-3.846, 4.442, 1.963], [-5.77, 1.11, 1.963], [0.0, 4.442, 4.318], [-1.923, 1.11, 4.318], [-7.693, 4.442, 4.318], [-9.616, 1.11, 4.318], [-3.846, 4.442, 4.318], [-5.77, 1.11, 4.318], [-9.616, 5.552, 5.104], [0.0, 2.221, 5.104], [-5.77, 5.552, 5.104], [-7.693, 2.221, 5.104], [-1.923, 5.552, 5.104], [-3.846, 2.221, 5.104], [-7.689, 2.176, 7.418], [-9.662, 5.569, 7.437], [-1.913, 5.63, 7.448], [-5.742, 5.512, 7.451], [-3.866, 2.222, 7.523], [-0.033, 2.238, 7.525], [-9.594, 3.331, 8.137], [-7.681, 6.575, 8.172], [-1.967, 3.448, 8.266], [-5.813, 3.297, 8.277], [-3.851, 6.646, 8.325], [-0.01, 0.031, 8.38], [-8.841, 3.33, 10.334], [-7.884, 5.682, 10.327], [-6.502, 2.909, 10.5], [-2.253, 4.116, 10.53], [-3.721, 6.237, 10.66], [-0.135, 0.348, 10.778], [-6.134, 0.627, 11.168], [-9.233, 0.611, 11.218], [-1.514, 2.189, 11.784], [-10.579, 2.419, 11.804], [-1.905, 6.163, 12.182], [-0.32, 4.366, 12.457], [-3.534, 4.236, 12.472], [-6.218, 4.233, 12.476], [-9.22, 4.346, 12.602], [-7.644, 6.227, 12.739], [-4.768, 6.244, 12.777], [-10.606, 6.332, 12.906], [-3.353, 1.503, 13.685], [-6.247, 1.592, 13.729], [-9.091, 1.635, 13.775], [-0.408, 1.556, 13.934], [-1.918, 3.598, 14.097], [-7.669, 3.67, 14.287], [-4.795, 3.598, 14.291], [-10.584, 3.693, 14.413], [-3.344, 5.581, 15.06], [-6.225, 5.601, 15.096], [-0.491, 5.608, 15.119], [-9.112, 5.622, 15.134], [-7.669, 0.93, 15.722], [-4.775, 0.912, 15.717], [-1.926, 0.936, 15.767], [-10.545, 0.924, 15.828], [-3.35, 2.917, 16.433], [-6.235, 2.903, 16.454], [-9.111, 2.922, 16.475], [-0.473, 2.919, 16.483], [-4.794, 4.888, 17.117], [-7.67, 4.906, 17.135], [-10.562, 4.901, 17.167], [-1.917, 4.907, 17.085], [-3.366, 0.23, 17.82], [-6.228, 0.239, 17.801], [-9.105, 0.232, 17.844], [-0.465, 0.234, 17.84], [-4.792, 2.225, 18.492], [-7.672, 2.228, 18.498], [-10.557, 2.226, 18.53], [-1.912, 2.235, 18.501], [-3.35, 4.228, 19.172], [-6.232, 4.226, 19.178], [-9.116, 4.227, 19.192], [-0.472, 4.227, 19.185], [-4.795, 6.22, 19.859], [-7.672, 6.223, 19.874], [-10.562, 6.219, 19.886], [-1.909, 6.22, 19.864], [-3.35, 1.55, 20.549], [-6.231, 1.55, 20.551], [-9.118, 1.549, 20.563], [-0.469, 1.551, 20.558], [-4.79, 3.554, 21.22], [-7.675, 3.549, 21.231], [-10.563, 3.554, 21.236], [-1.908, 3.547, 21.239], [-3.345, 5.537, 21.908], [-6.234, 5.534, 21.92], [-9.114, 5.535, 21.926], [-0.473, 5.536, 21.917]]}, "structure_relaxed_in_r2scan": {"lattice_angstrom": [[0.0, 6.662, 0.0], [-11.539, 0.0, 0.0], [-1.908, -1.206, 38.159]], "species": ["Ru", "Ru", "Ru", "Ru", "Ga", "Ga", "Ga", "Ga", "Ru", "Ru", "Ru", "Ru", "Ga", "Ga", "Ga", "Ga", "Ru", "Ru", "Ru", "Ru", "Si", "Si", "Si", "Si", "Si", "Si", "Si", "Si", "Si", "Si", "Si", "Si", "Si", "Si", "Si", "Si", "Si", "Si", "Si", "Si", "Si", "Si", "Si", "Si", "Si", "Si", "Si", "Si", "Si", "Si", "Si", "Si", "Si", "Si", "Si", "Si", "Si", "Si", "Si", "Si", "Si", "Si", "Si", "Si", "Si", "Si", "Si", "Si", "Si", "Si", "Si", "Si", "Si", "Si", "Si", "Si", "Si", "Si", "Si", "Si", "Si", "Si", "Si", "Si", "Si", "Si", "Si", "Si", "Si", "Si", "Si", "Si", "Si", "Si", "Si", "Si", "Si", "Si", "Si", "Si", "Si", "Si", "Si", "Si", "Si", "Si", "Si", "Si", "Si", "Si", "Si", "Si", "Si", "Si", "Ru", "Ru", "Si", "Si", "Si", "Si", "Ru", "Ru", "Ru", "Ga", "Ga", "Ga", "Ga", "Ru", "Ru", "Ru", "Ru", "Ga", "Ga", "Ga", "Ga", "Ru", "Ru", "Ru", "Ru", "Ga", "Ga", "Ga", "Ga", "Ru", "Ru", "Ru", "Ru", "Ga", "Ga", "Ga", "Ga", "Ru", "Ru", "Ru", "Ru", "Ga", "Ga", "Ga", "Ga", "Ru", "Ru", "Ru", "Ru", "Ga", "Ga", "Ga", "Ga", "Ru", "Ru", "Ru", "Ru", "Ga", "Ga", "Ga", "Ga"], "cartesian_positions_angstrom": [[-2.87, 2.163, -15.545], [-8.66, 2.165, -15.543], [-5.761, 2.165, -15.55], [-11.535, 2.153, -15.535], [-7.213, 4.149, -14.866], [-4.316, 4.15, -14.868], [-1.43, 4.145, -14.868], [-10.102, 4.146, -14.869], [-2.847, 6.146, -14.103], [-8.681, 6.145, -14.103], [-11.535, 6.114, -14.11], [-5.763, 6.12, -14.075], [-4.325, 1.493, -13.543], [-7.204, 1.493, -13.546], [-1.414, 1.514, -13.508], [-10.116, 1.513, -13.508], [-2.843, 3.505, -12.685], [-8.689, 3.506, -12.681], [-5.765, 3.516, -12.646], [-11.535, 3.557, -12.464], [-4.254, 5.463, -12.315], [-7.275, 5.463, -12.316], [-1.444, 5.473, -12.258], [-10.088, 5.474, -12.259], [-4.178, 2.451, -11.044], [-7.35, 2.449, -11.046], [-9.989, 2.772, -10.783], [-1.543, 2.778, -10.783], [-10.387, 0.393, -10.492], [-1.145, 0.399, -10.499], [-4.579, 0.157, -10.411], [-6.952, 0.157, -10.411], [-5.761, 4.12, -10.328], [-9.65, 3.282, -8.409], [-1.887, 3.283, -8.409], [-11.534, 6.583, -8.291], [-3.858, 6.616, -8.197], [-7.676, 6.616, -8.197], [-5.771, 3.322, -8.153], [-1.922, 1.106, -7.489], [-9.612, 1.107, -7.487], [-11.538, 4.366, -7.495], [-3.792, 4.386, -7.466], [-7.747, 4.387, -7.466], [-5.767, 1.064, -7.408], [-5.77, 1.11, -5.104], [-7.693, 4.442, -5.104], [-1.923, 1.11, -5.104], [-3.846, 4.442, -5.104], [-9.616, 1.11, -5.104], [0.0, 4.442, -5.104], [-3.846, 2.221, -4.318], [-5.77, 5.552, -4.318], [0.0, 2.221, -4.318], [-1.923, 5.552, -4.318], [-7.693, 2.221, -4.318], [-9.616, 5.552, -4.318], [-3.846, 2.221, -1.963], [-5.77, 5.552, -1.963], [0.0, 2.221, -1.963], [-1.923, 5.552, -1.963], [-7.693, 2.221, -1.963], [-9.616, 5.552, -1.963], [-1.923, 3.331, -1.178], [-3.846, 6.662, -1.178], [-9.616, 3.331, -1.178], [0.0, 6.662, -1.178], [-5.77, 3.331, -1.178], [-7.693, 6.662, -1.178], [-1.923, 3.331, 1.178], [-3.846, 6.662, 1.178], [-9.616, 3.331, 1.178], [0.0, 6.662, 1.178], [-5.77, 3.331, 1.178], [-7.693, 6.662, 1.178], [0.0, 4.442, 1.963], [-1.923, 1.11, 1.963], [-7.693, 4.442, 1.963], [-9.616, 1.11, 1.963], [-3.846, 4.442, 1.963], [-5.77, 1.11, 1.963], [0.0, 4.442, 4.318], [-1.923, 1.11, 4.318], [-7.693, 4.442, 4.318], [-9.616, 1.11, 4.318], [-3.846, 4.442, 4.318], [-5.77, 1.11, 4.318], [-9.616, 5.552, 5.104], [0.0, 2.221, 5.104], [-5.77, 5.552, 5.104], [-7.693, 2.221, 5.104], [-1.923, 5.552, 5.104], [-3.846, 2.221, 5.104], [-7.68, 2.184, 7.422], [-9.629, 5.578, 7.438], [-1.908, 5.62, 7.446], [-5.752, 5.51, 7.447], [-3.864, 2.22, 7.523], [-0.021, 2.238, 7.512], [-9.587, 3.34, 8.127], [-7.662, 6.59, 8.226], [-1.952, 3.429, 8.246], [-5.807, 3.299, 8.28], [-3.862, 6.627, 8.305], [0.014, 0.024, 8.349], [-8.896, 3.31, 10.338], [-7.909, 5.624, 10.37], [-6.537, 2.91, 10.491], [-2.288, 4.13, 10.492], [-3.796, 6.082, 10.622], [-0.083, 0.323, 10.74], [-6.122, 0.655, 11.186], [-9.215, 0.643, 11.236], [-1.576, 2.15, 11.768], [-10.657, 2.382, 11.819], [-1.889, 6.208, 12.066], [-0.389, 4.36, 12.476], [-3.445, 4.234, 12.521], [-6.208, 4.214, 12.456], [-9.214, 4.32, 12.587], [-7.649, 6.223, 12.722], [-4.768, 6.206, 12.758], [-10.611, 6.303, 12.88], [-3.286, 1.423, 13.689], [-6.245, 1.57, 13.718], [-9.1, 1.63, 13.76], [-0.433, 1.499, 13.939], [-1.906, 3.555, 14.175], [-7.667, 3.663, 14.272], [-4.783, 3.576, 14.26], [-10.595, 3.688, 14.401], [-3.355, 5.556, 15.076], [-6.217, 5.592, 15.067], [-0.48, 5.608, 15.136], [-9.108, 5.604, 15.126], [-7.672, 0.924, 15.712], [-4.758, 0.898, 15.702], [-1.921, 0.929, 15.857], [-10.533, 0.908, 15.829], [-3.363, 2.921, 16.426], [-6.229, 2.896, 16.433], [-9.099, 2.921, 16.452], [-0.462, 2.914, 16.479], [-4.806, 4.887, 17.132], [-7.664, 4.911, 17.143], [-10.555, 4.894, 17.189], [-1.914, 4.911, 17.1], [-3.377, 0.232, 17.832], [-6.226, 0.254, 17.787], [-9.094, 0.241, 17.84], [-0.45, 0.24, 17.849], [-4.788, 2.249, 18.508], [-7.667, 2.248, 18.499], [-10.547, 2.25, 18.528], [-1.913, 2.257, 18.509], [-3.351, 4.264, 19.179], [-6.237, 4.258, 19.191], [-9.101, 4.263, 19.198], [-0.469, 4.26, 19.192], [-4.797, 6.266, 19.874], [-7.663, 6.277, 19.884], [-10.554, 6.267, 19.893], [-1.908, 6.27, 19.878], [-3.35, 1.608, 20.567], [-6.227, 1.615, 20.563], [-9.113, 1.611, 20.57], [-0.463, 1.612, 20.566], [-4.791, 3.621, 21.228], [-7.675, 3.624, 21.244], [-10.556, 3.622, 21.233], [-1.908, 3.616, 21.232], [-3.348, 5.617, 21.927], [-6.229, 5.617, 21.947], [-9.113, 5.621, 21.946], [-0.464, 5.618, 21.931]]}}], "notes_on_the_results": {"notes": ["in 1 of its 4 cells the two crystals have mixed, so the interface isn't abrupt: the barrier there is that of the mixed layer found, and not of the contact's own crystal and face, and the interface energy includes the heat of that reaction, as far as this thin cell and short search let it go", "the search could add or remove atoms at the chemical potentials given, as if from a reservoir, and the interface energy includes what that gained; had the two crystals been their only source, with pure elements left over, the same cells would give 0.25 J/m², or less if those elements reacted in turn"]}, "run_times": ["structure search with the learned potential PET-MAD, 6 runs (102 to 230 atoms): 533 to 1,134 s each on 16 vCPUs (AMD EPYC, Intel Xeon).", "r²SCAN relaxation in our DFT code, 4 runs (173 to 230 atoms): 118 to 492 s each on 16 vCPUs (AMD EPYC, Intel Xeon).", "r²SCAN single point in our DFT code (173 atoms): 563 s on 16 vCPUs (AMD EPYC).", "r²SCAN single point in our DFT code (230 atoms): 140 s on 60 vCPUs (AMD EPYC).", "r²SCAN single point in our DFT code, 2 runs (175 to 217 atoms): 114 to 263 s each on 16 vCPUs (AMD EPYC)."]}